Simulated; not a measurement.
{"material": "amorphous SiO₂/largely crystalline HfO₂ with an oxide layer of 50% La and 50% Pr", "family": "dipole layers between amorphous silica and largely crystalline hafnia", "design": {"dopant": "Pr", "codopant": "La", "share": 50}, "added_cations_1e14_per_cm2": {"La": 3.63, "Pr": 3.63}, "method": "Learned potentials made this structure. NEP89 quenched the two films, and PET-MAD relaxed them, and then, with every mass set to 25 u, melted the middle of the stack at 5000 K, held it at 3200 K for 4.5 ps, cooled it to 1400 K in 9 ps and then to 100 K, and relaxed it. r²SCAN in our DFT code at 500 eV (PAW, Γ point, dipole correction) then relaxed it for up to 12 steps, towards 0.12 eV/Å. Atoms tagged 0 stayed where the potentials put them, and those tagged 2 moved as one body. The undoped stacks' and crystalline oxides' values were calculated beforehand in our DFT code, with the same PAW files. A threshold shift is the vacuum step of a blank, which is the same stack with a layer of HfO₂, less this stack's. The learned potential is poor for open 4f shells, so it melted La in place of Pr, and only the DFT relaxation tells the two apart. There Pr is trivalent, with its 4f electrons held in the core, so their levels are left out of the gap.", "check_against_measurements": "This method missed its check: for six elements, differences between mean shifts were 0.32 V off, where 0.25 was allowed and predicting no change gives 0.44. That supports a large change's direction, and not its size. The other quantities are unchecked. No measured shift was compared for Pr.", "limits": "There is no silicon channel, gate metal or fixed charge, and the layer was put at the interface by hand. The potentials have no explicit long-range electrostatics. PET-MAD's energies favour large dipoles more than r²SCAN's do, so it probably exaggerates differences between layers. The slab's free faces can set its gap. The melt's height is fixed by an assumed volume for each oxide, which the added thickness mostly repeats.", "note": "This is one small glass. Its step scatters from glass to glass by 0.6 to 1.2 V, depending on the layer, so only the mean of many is a prediction. A state's shares are as our DFT code divides it among the atoms, and another division would give other shares.", "caution": "Some of these results are doubtful; see the notes after them.", "zero_of_the_shifts": "The blank only adds HfO₂ to HfO₂, which should shift nothing, yet its vacuum step lies 0.26 ± 0.05 V from that of the stack with no layer, for an unknown cause. So the zero of these shifts is unsure by about that much, and those from the blank were mostly more negative than the measured ones.", "threshold_shift_of_all_cells_V": {"mean": -0.665, "standard_error": 0.074, "cells": 126, "mean_from_the_stack_with_no_layer": -0.4}, "r2SCAN": {"vacuum_step_hafnia_less_silica_eV": -1.646, "slab_gap_eV": 3.891, "highest_filled_state_shares": {"O": 0.93, "Si": 0.01, "Hf": 0.0, "Pr": 0.01, "La": 0.04}, "lowest_empty_state_shares": {"O": 0.39, "Si": 0.0, "Hf": 0.61, "Pr": 0.0, "La": 0.0}, "threshold_shift_V": 0.898, "largest_force_left_eV_per_angstrom": 0.504, "dopants": {"La": {"effective_coordination_number": 4.64, "oxygen_bond_angstrom": 2.363, "share_of_its_oxygens_on_Si": 0.72, "share_of_its_oxygens_on_Hf": 0.33}, "Pr": {"effective_coordination_number": 5.88, "oxygen_bond_angstrom": 2.44, "share_of_its_oxygens_on_Si": 0.55, "share_of_its_oxygens_on_Hf": 0.5}}, "Si_O_Si_bridges": 41, "oxygens_on_one_Si": 15, "O_O_bonds": 0}, "structure_from_the_learned_potentials": {"cell_angstrom": [10.5, 10.5, 29.0], "elements": "O Si Si O Si Si O O O O O O O O Si Si O Si O O Si O Si O O O O O O O O O Si Si Si Si O Si O O O O O O O O O Si Si Si O O Si O Si Si Si O O Si O Si O O O O O O O O Si O O O O Hf O Hf Hf O O Hf O O Hf O O O O O O O O O Hf O O O O Hf Hf O Hf Hf Hf O O Hf O Hf O O Hf Hf Hf O Hf O Hf Hf O Hf O O O O O O O O O O O O Hf O O Hf O O Hf Hf O O Pr La O La O O La O O O Pr O O Pr O O O La O Pr", "tags": "00111101010010011110101010000111100000111001111110000100010111100000100121211221211121122222111212121221122221222221121211111112212111122221121211111111111111111111", "positions_angstrom": [[3.792, 8.636, 7.594], [7.759, 6.128, 5.86], [9.846, 1.371, 9.488], [0.602, 3.251, 16.088], [0.062, 8.78, 8.969], [0.542, 8.353, 11.924], [2.529, 9.743, 5.664], [4.049, 4.997, 9.777], [0.84, 8.974, 7.468], [9.619, 7.425, 8.869], [9.82, 1.981, 7.996], [0.315, 0.647, 5.976], [0.95, 8.524, 10.324], [5.934, 2.507, 5.57], [5.158, 8.145, 8.335], [2.072, 7.512, 14.406], [1.908, 5.893, 14.517], [3.21, 1.161, 8.996], [7.547, 2.275, 16.445], [5.305, 6.587, 7.952], [0.78, 3.124, 11.568], [7.894, 6.068, 7.472], [3.367, 3.823, 10.695], [7.062, 10.428, 5.524], [6.085, 2.835, 9.931], [6.581, 5.103, 5.412], [7.075, 1.338, 7.722], [5.059, 8.904, 5.287], [7.426, 7.683, 5.452], [5.116, 8.405, 9.924], [1.832, 4.261, 11.084], [6.131, 0.322, 10.092], [8.499, 3.716, 10.736], [0.003, 4.905, 5.999], [1.467, 10.311, 6.749], [2.9, 5.617, 5.794], [6.392, 8.9, 7.592], [5.436, 4.038, 5.878], [7.992, 9.028, 13.551], [4.096, 3.436, 12.095], [8.562, 2.18, 10.154], [0.161, 3.307, 5.846], [8.515, 2.015, 5.673], [9.82, 3.847, 11.717], [10.282, 9.73, 12.376], [0.55, 1.888, 10.476], [3.01, 2.55, 9.756], [9.079, 10.231, 13.385], [6.066, 1.574, 8.975], [7.073, 1.446, 6.104], [10.377, 5.223, 7.598], [4.625, 1.343, 8.302], [3.629, 8.592, 5.958], [8.686, 4.967, 9.697], [6.535, 8.962, 5.953], [9.963, 1.967, 6.376], [4.356, 5.309, 8.217], [5.037, 9.914, 12.192], [9.2, 5.596, 5.278], [6.127, 2.186, 15.593], [3.442, 10.464, 10.094], [4.882, 9.874, 10.607], [9.808, 10.238, 9.298], [1.372, 5.433, 5.326], [4.016, 4.548, 5.206], [2.956, 5.472, 7.419], [5.168, 4.098, 7.493], [2.117, 0.875, 7.823], [1.08, 2.724, 13.099], [3.246, 7.139, 5.386], [9.157, 5.873, 8.451], [0.846, 8.047, 15.398], [4.261, 7.446, 23.794], [7.901, 3.862, 20.136], [0.763, 10.26, 23.749], [5.988, 10.008, 19.604], [4.22, 9.078, 20.144], [0.763, 3.64, 22.259], [4.263, 8.892, 22.272], [6.296, 6.12, 17.669], [6.015, 5.055, 21.777], [2.495, 5.333, 19.646], [7.742, 6.389, 19.704], [6.246, 6.737, 14.042], [4.262, 3.639, 22.261], [6.177, 8.917, 17.926], [2.314, 9.193, 18.002], [6.015, 10.305, 21.787], [0.762, 5.006, 23.734], [7.76, 10.259, 23.748], [7.765, 5.007, 23.734], [2.513, 5.054, 21.778], [6.054, 3.54, 18.41], [9.743, 6.638, 18.085], [2.7, 10.348, 19.593], [7.76, 2.202, 23.79], [4.52, 0.943, 19.33], [7.76, 7.446, 23.792], [7.465, 0.953, 19.33], [6.012, 6.302, 23.364], [7.792, 7.6, 17.975], [4.261, 2.2, 23.792], [0.763, 8.894, 22.274], [0.773, 2.96, 18.051], [7.95, 2.677, 18.399], [2.513, 2.525, 21.976], [9.513, 7.779, 21.982], [7.762, 8.893, 22.273], [9.511, 10.306, 21.792], [6.007, 5.205, 19.587], [6.012, 7.779, 21.981], [2.512, 10.306, 21.789], [9.512, 6.3, 23.364], [9.511, 1.058, 23.373], [2.512, 6.301, 23.364], [9.85, 1.557, 18.622], [9.525, 5.33, 19.708], [0.762, 2.202, 23.788], [9.295, 10.387, 19.643], [6.012, 1.054, 23.371], [2.174, 1.458, 18.413], [0.741, 7.931, 18.617], [0.759, 9.477, 20.092], [4.807, 2.237, 16.549], [4.551, 5.422, 15.847], [0.776, 6.582, 20.136], [0.753, 3.945, 19.981], [9.512, 2.527, 21.978], [4.266, 10.258, 23.746], [8.03, 7.014, 16.119], [4.264, 5.005, 23.734], [4.28, 6.285, 19.462], [2.608, 3.984, 18.057], [2.76, 1.412, 14.938], [6.512, 5.486, 15.518], [9.513, 5.054, 21.776], [6.011, 2.526, 21.978], [7.761, 3.641, 22.259], [2.513, 7.78, 21.982], [4.182, 3.839, 20.138], [4.147, 2.674, 18.374], [2.512, 1.056, 23.372], [7.766, 9.066, 20.155], [0.762, 7.446, 23.793], [9.452, 2.691, 14.259], [6.129, 2.077, 12.17], [9.507, 9.117, 18.135], [1.496, 10.466, 15.723], [6.047, 0.914, 14.61], [8.37, 1.122, 12.843], [10.271, 5.92, 15.844], [2.001, 6.497, 17.923], [9.872, 0.318, 14.724], [9.432, 4.089, 18.035], [3.037, 3.579, 14.494], [6.148, 3.53, 14.646], [3.422, 8.25, 15.018], [4.095, 7.232, 17.213], [1.863, 8.148, 12.89], [10.06, 7.106, 12.171], [7.384, 4.087, 11.833], [5.72, 9.13, 14.189], [8.578, 4.987, 14.527], [8.059, 6.368, 12.633]]}, "structure_after_r2SCAN": {"cell_angstrom": [10.5, 10.5, 29.0], "elements": "O Si Si O Si Si O O O O O O O O Si Si O Si O O Si O Si O O O O O O O O O Si Si Si Si O Si O O O O O O O O O Si Si Si O O Si O Si Si Si O O Si O Si O O O O O O O O Si O O O O Hf O Hf Hf O O Hf O O Hf O O O O O O O O O Hf O O O O Hf Hf O Hf Hf Hf O O Hf O Hf O O Hf Hf Hf O Hf O Hf Hf O Hf O O O O O O O O O O O O Hf O O Hf O O Hf Hf O O Pr La O La O O La O O O Pr O O Pr O O O La O Pr", "tags": "00111101010010011110101010000111100000111001111110000100010111100000100121211221211121122222111212121221122221222221121211111112212111122221121211111111111111111111", "positions_angstrom": [[3.792, 8.636, 7.594], [7.759, 6.128, 5.86], [9.812, 1.267, 9.435], [0.692, 3.208, 15.596], [0.071, 8.732, 8.942], [0.361, 8.426, 11.862], [2.529, 9.743, 5.664], [3.989, 5.055, 9.76], [0.84, 8.974, 7.468], [9.593, 7.399, 8.895], [9.82, 1.981, 7.996], [0.315, 0.647, 5.976], [0.932, 8.428, 10.306], [5.934, 2.507, 5.57], [5.158, 8.145, 8.335], [1.944, 7.749, 14.363], [1.726, 6.163, 14.189], [3.194, 1.176, 8.993], [7.571, 2.369, 15.996], [5.305, 6.587, 7.952], [0.556, 3.154, 11.352], [7.894, 6.068, 7.472], [3.159, 3.953, 10.63], [7.062, 10.428, 5.524], [6.437, 3.013, 9.733], [6.581, 5.103, 5.412], [7.075, 1.338, 7.722], [5.059, 8.904, 5.287], [7.426, 7.683, 5.452], [5.149, 8.469, 9.913], [1.573, 4.312, 10.788], [5.992, 0.501, 10.191], [8.036, 3.46, 10.474], [0.003, 4.905, 5.999], [1.467, 10.311, 6.749], [2.9, 5.617, 5.794], [6.392, 8.9, 7.592], [5.436, 4.038, 5.878], [7.93, 9.105, 13.257], [3.876, 3.756, 12.059], [8.478, 1.914, 10.062], [0.161, 3.307, 5.846], [8.515, 2.015, 5.673], [9.529, 3.713, 11.454], [10.005, 9.818, 11.91], [0.529, 1.826, 10.37], [3.092, 2.55, 9.815], [8.935, 10.349, 13.044], [6.093, 1.616, 8.955], [7.073, 1.446, 6.104], [10.377, 5.223, 7.598], [4.625, 1.343, 8.302], [3.629, 8.592, 5.958], [8.491, 4.925, 9.631], [6.535, 8.962, 5.953], [9.963, 1.967, 6.376], [4.356, 5.309, 8.217], [4.875, 9.931, 12.196], [9.2, 5.596, 5.278], [6.054, 2.137, 15.368], [3.369, 10.446, 10.052], [4.808, 9.909, 10.615], [9.79, 10.156, 9.191], [1.372, 5.433, 5.326], [4.016, 4.548, 5.206], [2.956, 5.472, 7.419], [5.168, 4.098, 7.493], [2.117, 0.875, 7.823], [0.926, 2.844, 12.886], [3.246, 7.139, 5.386], [9.157, 5.873, 8.451], [0.794, 8.175, 15.504], [4.222, 7.567, 23.259], [7.861, 4.002, 19.62], [0.725, 10.381, 23.214], [5.939, 10.181, 19.096], [4.205, 9.154, 19.6], [0.724, 3.762, 21.724], [4.225, 9.013, 21.737], [6.232, 6.251, 17.197], [5.976, 5.176, 21.242], [2.429, 5.49, 19.1], [7.724, 6.523, 19.186], [6.175, 6.658, 13.467], [4.224, 3.761, 21.726], [6.102, 9.09, 17.383], [2.412, 9.339, 17.476], [5.976, 10.426, 21.252], [0.724, 5.127, 23.199], [7.722, 10.381, 23.213], [7.726, 5.128, 23.199], [2.474, 5.175, 21.243], [6.02, 3.675, 17.883], [9.647, 6.778, 17.469], [2.654, 10.44, 19.097], [7.722, 2.323, 23.255], [4.441, 1.099, 19.112], [7.722, 7.568, 23.258], [7.425, 1.08, 18.807], [5.973, 6.423, 22.829], [7.745, 7.77, 17.483], [4.222, 2.321, 23.257], [0.724, 9.015, 21.739], [0.764, 3.045, 17.564], [7.949, 2.816, 17.94], [2.475, 2.647, 21.442], [9.474, 7.9, 21.447], [7.724, 9.014, 21.738], [9.473, 10.427, 21.257], [5.988, 5.318, 19.076], [5.973, 7.9, 21.446], [2.473, 10.428, 21.255], [9.473, 6.422, 22.829], [9.472, 1.18, 22.838], [2.474, 6.423, 22.829], [9.817, 1.706, 18.201], [9.531, 5.515, 19.154], [0.724, 2.323, 23.254], [9.263, 10.482, 19.1], [5.973, 1.176, 22.836], [2.168, 1.591, 18.006], [0.736, 8.129, 17.789], [0.708, 9.577, 19.481], [4.858, 1.896, 16.422], [4.4, 5.673, 15.393], [0.702, 6.744, 19.469], [0.725, 4.085, 19.472], [9.473, 2.648, 21.444], [4.228, 10.379, 23.211], [7.79, 7.253, 15.58], [4.225, 5.127, 23.199], [4.253, 6.39, 19.038], [2.596, 4.081, 17.542], [3.226, 1.687, 14.165], [6.346, 5.558, 15.09], [9.475, 5.175, 21.242], [5.972, 2.648, 21.443], [7.723, 3.762, 21.725], [2.474, 7.901, 21.447], [4.176, 3.973, 19.657], [4.085, 2.739, 18.032], [2.474, 1.178, 22.837], [7.697, 9.186, 19.624], [0.724, 7.567, 23.258], [9.26, 2.749, 13.899], [5.699, 2.086, 12.292], [9.374, 9.258, 17.573], [1.771, 10.851, 14.71], [6.093, 0.887, 14.365], [8.13, 1.202, 12.607], [10.027, 6.063, 15.294], [2.057, 6.615, 17.417], [9.902, 0.418, 14.266], [9.44, 4.224, 17.487], [2.925, 3.994, 14.262], [5.795, 3.509, 14.482], [3.346, 8.445, 14.81], [4.124, 7.512, 16.956], [1.581, 8.624, 12.989], [10.035, 7.11, 12.309], [7.197, 3.898, 11.824], [5.887, 9.022, 14.069], [8.325, 4.989, 14.199], [7.965, 6.137, 12.117]]}, "notes_on_the_results": {"known_limit": "Where our DFT code holds a lanthanide's 4f shell in the core, it uses pslibrary's PAW files with an added f projector. That projector was set by agreement with VASP, so a repeat in VASP isn't wholly independent. "}, "run_times": ["melt and quench of 2 cells with the learned potential PET-MAD, 64 runs (164 atoms): 2,612 to 6,873 s each on 4 vCPUs (AMD EPYC, Intel Xeon).", "r²SCAN relaxation in our DFT code, 126 runs (164 atoms): 172 to 1,145 s each on 16 vCPUs (AMD EPYC, Intel Xeon).", "HSE06 single point in our DFT code, 4 runs (164 atoms): 485 to 807 s each on 16 vCPUs (AMD EPYC, Intel Xeon)."]}